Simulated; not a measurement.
{"formula": "Nb2PtGa3", "space_group": "P6_3/mmc", "property": "surface energy and work function", "of": {"face": "(1 0 -1 1)", "terminations": ["2 Ga, with Pt at 0.30 Å beneath it as cut", "Nb, with NbGa at 0.64 Å beneath it as cut"]}, "method": {"name": "r²SCAN on a slab", "program": "dft", "known_error": "In our r²SCAN tests, work functions were 0.2 eV too low on average and up to 0.7 (37 faces of 16 crystals), and five elements' mean surface energies within 21% of measurement; compounds' are untested."}, "notes": ["The surface stress is rough: in our test on one face of a metal, it went from 0.8 to 1.9 N/m with the mesh and the thickness.", "The cut breaks 29.5 Nb–Ga (2.95 to 2.97 Å), 10.5 Nb–Pt (3.04 Å), 8.4 Ga–Ga (2.48 to 2.69 Å), 6.3 Nb–Nb (3.21 Å) and 6.3 Pt–Ga (2.54 Å) bonds per nm², for the two new faces together.", "The slab's two sides differ, so its energy and stress are their means, and any pair of numbers is in the order of the terminations.", "The slab is bare and stoichiometric. A learned potential (PET-OMat) chose its cut and starting positions, from which r²SCAN relaxed it, with its middle held. A reconstruction may have been missed, and no other thickness was tried.", "The values leave out spin–orbit coupling."], "structure": {"cell": {"a": 5.171, "c": 8.029}, "sites": [["Nb", "4f", "1/3", "2/3", 0.0742], ["Pt", "2a", 0, 0, 0], ["Ga", "6h", 0.8267, 0.6534, 0.25]], "relaxed_in": "r²SCAN", "starting_structure": "a calculated one from the Alexandria database", "slab": {"atoms": 36, "thickness_A": 11.7, "surface_cell": {"a": 5.17, "b": 9.55, "gamma": 74.3}}}, "values": {"mean_surface_energy_J_per_m2": 1.91, "work_function_eV": [4.85, 3.9], "mean_tensile_surface_stress_averaged_over_directions_N_per_m": 3.2, "outer_atoms_move_out_from_slab_middle_A": [{"Ga": 0.11}, {"Nb": -0.35}]}, "ground_state": {"method": "r²SCAN", "program": "dft", "energy_above_hull_meV_per_atom": 0, "magnetic_order": "none"}, "notes_on_the_results": {"notes": ["Another cut of this face gives 1.87 J/m²."]}, "run_times": {"this_property": ["The learned potential PET-OMat, first guess at the structure, which DFT may not use (12 atoms): 12 s on 4 vCPUs (AMD EPYC).", "The learned potential PET-OMat, screening and relaxations of candidate slabs, 3 runs (at most 112 atoms): from 51 s (1 face) to 5.3 min (12 faces) on 16 vCPUs (AMD EPYC), summing to 7.8 min.", "r²SCAN relaxation in a fixed cell, 5 runs (cell with vacuum): from 35 s (24 atoms, 49 k-points, 6 steps) to 3.8 min (36 atoms, 28 k-points, 7 steps) on 16 vCPUs (Intel Xeon), summing to 11 min.", "r²SCAN single point, 9 runs: from 27 s (12 atoms, 1,122 k-points) to 8.8 min (72 atoms, 36 k-points, cell with vacuum) on 16 vCPUs, summing to 17 min.", "r²SCAN single point (12 atoms, 1,089 k-points): 42 s on 4 vCPUs (Intel Xeon).", "Together these used 9.6 vCPU-hours.", "These runs were for 5 cuts of its faces together."]}}